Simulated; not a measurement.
{"formula": "AgInI4", "space_group": "I-4", "property": "effective masses", "method": {"name": "r²SCAN+rVV10 without spin–orbit coupling or phonons, as the bare bands' conductivity masses, averaged over each edge's carriers at 300 K", "program": "The DFT code and BoltzTraP2 26.3.1", "known_error": "In our tests against HSE06 with spin–orbit coupling, r²SCAN's mean masses were 8% off for the electrons of 12 semiconductors and 13% off for the holes of nine, which were mostly too light."}, "notes": ["A carrier's mass is the harmonic mean over directions.", "The distance to the next band is the least at one k-point, among the states within 0.1 eV of the edge.", "Spin–orbit coupling on its heavy atoms can change the masses markedly.", "The remaining notes are on the crystal's structure and ground state.", "r²SCAN+rVV10 puts Cu's and Ag's filled d levels too high, so such a compound's gap is typically 1 to 2 eV too narrow, and can close.", "With spin–orbit coupling a gap in r²SCAN+rVV10 is usually too narrow, so it needn't be nearer the real one than the gap without."], "values": {"electron_mass_mₑ": 0.5, "electron_masses_by_direction_mₑ": {"in the ab plane": 0.43, "along c": 0.72}, "electron_density_of_states_mass_mₑ": 0.47, "effective_density_of_conduction_states_at_300_K_per_cm3": 8e+18, "conduction_bottom_at": "Γ", "distance_to_the_next_conduction_band_eV": 1.8, "hole_mass_mₑ": 1.3, "hole_masses_by_direction_mₑ": {"in the ab plane": 1.3, "along c": 1.4}, "hole_density_of_states_mass_mₑ": 2.5, "effective_density_of_valence_states_at_300_K_per_cm3": 1e+20, "valence_top_at": "Γ", "distance_to_the_next_valence_band_eV": 0.0}, "structure": {"cell": {"a": 6.283, "c": 12.161}, "sites": [["Ag", "2a", 0, 0, 0], ["In", "2c", 0, 0.5, 0.25], ["I", "8g", 0.2378, 0.2261, 0.3757]], "relaxed_in": "r²SCAN+rVV10", "starting_structure": "a calculated one, made by putting other elements into a structure from the Materials Project or the Crystallography Open Database and relaxing it with the learned potential PET-OMat"}, "ground_state": {"method": "r²SCAN+rVV10", "program": "dft", "energy_above_hull_meV_per_atom": 0, "magnetic_order": "none"}, "run_times": {"this_property": ["r²SCAN+rVV10 single point with band energies (6 atoms, 36 k-points, bands at 39 k-points): 15 s on 4 vCPUs (Intel Xeon).", "r²SCAN+rVV10 single point with band energies, 5 runs (6 atoms, 36 k-points): from 8 s (bands at 262 k-points) to 20 s (bands at 320 k-points) on 16 vCPUs, summing to 77 s.", "BoltzTraP2, band interpolation and Boltzmann transport (6 atoms, 4 bands, 704 irreducible k-points): 31 s on 4 vCPUs (AMD EPYC).", "Together these used 24 vCPU-minutes."]}}